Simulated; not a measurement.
{"formula": "ScCoB4", "space_group": "Pbam", "property": "plasma frequency and Fermi velocity", "method": {"name": "r²SCAN", "program": "The DFT code and BoltzTraP2 26.3.1", "known_error": "In our tests on 28 metals, its plasma frequencies missed the measured ones by 13% in the median and were mostly too high, most of all in the magnets Fe and FeSn, at 1.7 and 2.6 times the measured."}, "notes": ["BoltzTraP2 interpolated the bands from 183 irreducible k-points. The sums over the Fermi surface are at 300 K, without spin–orbit coupling. The plasma frequency is Drude's, unscreened. All electrons are taken to have one mean free path λ, which isn't calculated. Correlations that make electrons heavier are left out."], "values": {"plasma_frequency_eV": 2.73, "rms_fermi_velocity_1e5_m_per_s": 2.82, "resistivity_times_mean_free_path_1e-16_ohm_m2": 20.1, "lowest_plasma_frequency_eV": 2.59, "highest_plasma_frequency_eV": 2.93, "resistivity_times_mean_free_path_along_best_axis_1e-16_ohm_m2": 18.3, "resistivity_times_mean_free_path_along_worst_axis_1e-16_ohm_m2": 21.5}, "structure": {"cell": {"a": 5.757, "b": 11.142, "c": 3.204}, "sites": [["Sc", "4g", 0.13, 0.1497, 0], ["Co", "4g", 0.1363, 0.41, 0], ["B", "4h", 0.0215, 0.6936, 0.5], ["B", "4h", 0.1133, 0.5477, 0.5], ["B", "4h", 0.1353, 0.9684, 0.5], ["B", "4h", 0.2115, 0.814, 0.5]], "relaxed_in": "r²SCAN", "starting_structure": "a calculated one from the Materials Project"}, "ground_state": {"method": "r²SCAN", "program": "dft", "energy_above_hull_meV_per_atom": 0, "magnetic_order": "none"}, "notes_on_the_results": {"notes": ["The plasma frequency is 2.93 eV along a, 2.64 along b and 2.59 along c, with a root mean square of 2.73.", "The resistivity times λ is 18.3 × 10⁻¹⁶ Ω m² along a, 20.9 along b and 21.5 along c, with a harmonic mean of 20.1."]}, "run_times": {"this_property": ["r²SCAN single point with band energies, 3 runs (24 atoms, 216 k-points): from 12 s (bands at 78 k-points) to 20 s (bands at 320 k-points) on 16 vCPUs, summing to 50 s.", "BoltzTraP2, band interpolation and Boltzmann transport, 2 runs (24 atoms, 8 bands): 3 s (78 irreducible k-points) and 3 s (183 irreducible k-points) on 4 vCPUs (AMD EPYC).", "Together these used 14 vCPU-minutes."]}}